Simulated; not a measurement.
{"formula": "CrPd6Te", "space_group": "P4/mmm", "property": "magnetocrystalline anisotropy and orbital moments", "method": {"name": "r²SCAN with spin–orbit coupling, in the projected form, by second variation, summed by tetrahedra", "program": "dft", "known_error": "On 20 ferromagnetic metals in our tests, given their measured structures and orders, it had the measured easy direction for 16 and the anisotropy constant within a factor of two for 10, but another order can reverse its sign. r²SCAN has no unique form for spins that can tilt. On 60 random magnets with small cells, in the DFT code but with smearing, older PAW data and coarser k-meshes, the spin–orbit part in its multicollinear form, which we trust less, differed from the projected form's by a median of 21%, and had the other sign for 6. In the projected form, second variation came within 10% of self-consistent runs for 56 of the 58 of those that had both."}, "notes": ["In the calculated order, spins are opposed in all of the Cr–Cr pairs at 3.98 Å and in none at 5.62 Å. The real crystal's pattern can be another.", "The anisotropy is for 0 K, and includes the dipolar energy. We haven't tested the orbital moments against measurements.", "The remaining notes are on the crystal's structure and ground state.", "r²SCAN can give a metal moments that are too large, or that the real one lacks, and can choose the wrong order."], "values": {"anisotropy_constant_MJ_per_m3": -0.78, "anisotropy_energy_meV_per_magnetic_atom": -0.61, "easy_plane_at_right_angles_to": "c", "direction_is_clear_of_the_k_point_error": true, "orbital_moments_μB": {"spins along c": {"Cr": 0.017}, "spins along a": {"Cr": 0.022}}}, "structure": {"cell": {"a": 3.977, "c": 7.948}, "sites": [["Cr", "1a", 0, 0, 0], ["Pd", "1c", 0.5, 0.5, 0], ["Pd", "1d", 0.5, 0.5, 0.5], ["Pd", "4i", 0, 0.5, 0.2397], ["Te", "1b", 0, 0, 0.5]], "relaxed_in": "r²SCAN", "starting_structure": "a calculated one from the Alexandria database"}, "ground_state": {"method": "r²SCAN", "program": "dft", "energy_above_hull_meV_per_atom": 52, "magnetic_order": "antiferromagnetic"}, "notes_on_the_results": {"notes": ["Spin–orbit coupling is added to the collinear state by second variation. In r²SCAN the spin moments within atomic spheres are Cr ±3.42 μB.", "The spins lie in the plane at right angles to c. Along c they cost 0.61 meV per magnetic atom more, so K = −0.78 MJ/m³, to within about 0.05 from the k-points and how they are summed.", "In meV per magnetic atom, the energy along a less that along c is made of −0.56 from spin–orbit coupling in second variation with smearing, −0.07 from removing the smearing and +0.02 from the dipolar fields between the atoms (without a sample's shape). Half the change in each element's spin–orbit energy is Cr +0.10, Pd −0.35, Te −0.40. That splits what two elements cause together equally between them, and would add up to the first part if second order were exact.", "Orbital moments are means over a site's atoms, projected on orthogonalised (Löwdin) atomic orbitals, in second variation, and positive where parallel to the atom's spin.", "The dipolar part is summed over the spin density of the run without spin–orbit coupling. It leaves out each atom's field on itself, taking an atom to be all the points that lie nearest to it.", "In its projected form, r²SCAN sees the spin density only along the direction that is being tested, so a tilt of the spins away from that direction has no exchange field.", "The finest k-mesh has 3,969 points. The directions' energies are summed on it by tetrahedra, which have no smearing but converge more slowly with the k-mesh. The density, the spin and orbital moments and the elements' shares have a Gaussian smearing of 0.1 eV. The PAW data and the cutoff, of 528 eV, are the defaults of the DFT code."]}, "run_times": {"this_property": ["r²SCAN single point (16 atoms, 147 k-points, spin-polarised): 57 s on 8 vCPUs (Intel Xeon).", "NumPy and SciPy, dipolar sum over the spin density: 17 s on 8 vCPUs (Intel Xeon).", "r²SCAN single point with force-theorem magnetic anisotropy, continued from the converged state, 2 runs (16 atoms, 147 k-points, spin-polarised): 11 min (1,176-point k-mesh for the non-self-consistent bands) and 22 min (3,969-point k-mesh for the non-self-consistent bands) on 8 vCPUs (Intel Xeon).", "Together these used 4.6 vCPU-hours."]}}